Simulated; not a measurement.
{"formula": "CaPdPb", "space_group": "Pnma", "property": "optical response and colour of a metal", "method": {"name": "r²SCAN", "program": "dft", "known_error": "In our tests on 21 metals, its reflectance near 633 nm missed the measured one by 4 percentage points in the median, but by 19 to 28 in copper, TiN and AuAl₂, and in an earlier test by 38 in VN."}, "notes": ["The spectrum is that of independent particles, without local fields or spin–orbit coupling. The free electrons' damping isn't calculated, but taken as 0.1 eV. The transitions between bands are smeared by 0.1 eV, and their lifetimes, which would smooth peaks and dips, are left out.", "A reflectance is a flat surface's at normal incidence, and the colour is that of its mirror reflection in daylight. They and ε are means over polarisations. The film is free-standing and has that mean ε, and the sunlight is AM1.5G. The sphere is far smaller than the wavelength, and a value for a range is a mean over photon energy. The dip is the lowest clear local minimum from 390 to 750 nm, and its place is only rough.", "The lowest plasmon is taken as the first energy at which ε₁ rises through zero with an ε₂ under 2, or under 5 if that zero is sharp. The strongest peak of energy loss can lie far higher. Over 8 eV ε₁ often grazes zero, so the plasmon can be many eV wide, and another zero could have counted. Its energy hasn't been tested against measurement."], "values": {"unscreened_plasma_energy_of_free_electrons_eV": 3.78, "least_unscreened_plasma_energy_over_polarisations_eV": 3.45, "polarisation_of_plasmon_and_onset": "along c", "lowest_plasmon_eV": 11.01, "interband_onset_eV": null, "reflectance_percent": {"450 nm": 52, "550 nm": 48, "633 nm": 49, "650 nm": 53}, "permittivity_at_633_nm": {"ε1": -2.0, "ε2": 11}, "dip_in_reflectance": {"wavelength_nm": 600, "reflectance_percent": 44}, "interband_ε2": {"0.5 eV": 67, "0.75 eV": 44, "1 eV": 24, "1.25 eV": 23, "1.5 eV": 18, "2 eV": 11, "3 eV": 8.9, "5 eV": 6.0}, "plasmonic_quality_−ε1/ε2_at_633_nm": 0.17, "colour_CIELAB": {"L*": 75, "a*": 0, "b*": -3, "C*": 3}, "sunlight_absorbed_by_an_opaque_piece_percent": 42, "daylight_through_a_10_nm_film_percent": 34, "width_of_hyperbolic_range_eV": 0.0, "absorption_of_a_small_sphere_in_water_um2_per_um3": {"400 to 700 nm": 23, "700 to 1350 nm": 6.6}, "mean_interband_ε2_from_800_to_2500_nm": 33}, "structure": {"cell": {"a": 7.367, "b": 4.729, "c": 8.198}, "sites": [["Ca", "4c", 0.018, 0.25, 0.195], ["Pd", "4c", 0.2858, 0.25, 0.9015], ["Pb", "4c", 0.1774, 0.25, 0.5777]], "relaxed_in": "r²SCAN", "starting_structure": "a calculated one from the Materials Project"}, "ground_state": {"method": "r²SCAN", "program": "dft", "energy_above_hull_meV_per_atom": 0, "magnetic_order": "none"}, "notes_on_the_results": {"notes": ["The free electrons' plasma energy is 3.78 eV (3.5 along a, 3.9 along b and 4.0 along c). The plasmon is given for light polarised along c, where the crystal conducts best. That polarisation's ε₁ first rises through zero at 2.06 eV, but with an ε₂ of 6.9 that is too damped to count as a plasmon. The lowest zero that is sharp, or has little loss, is the plasmon at 11.01 eV.", "For light polarised along c, the ε₂ of the transitions between bands is already over 1 at 0.3 eV, the lowest energy that is looked at, so no onset is given. A clear window, in which it stays under 1 just above the plasmon, is looked for only where the plasmon lies under 5 eV.", "At 633 nm, depending on the polarisation, it reflects 53% along a, 46% along b and 47% along c, a contrast of 7 points.", "Between 0.5 and 5 eV, a small sphere of it in water absorbs with its most prominent peak at 1.96 eV, where its cross-section for each volume is 22 μm² per μm³ and ε is −2.8 + 6.5i for the polarisation that absorbs most. By 5 eV that cross-section has risen further, to 79. The sphere's plasmon needs ε₁ near −3.5 and a small ε₂.", "From 3.31 eV to 4.40 eV, ε₁ is negative for one polarisation and positive for another, and that is the widest of several such stretches. But to count as hyperbolic it has to be larger in size than ε₂ in both, and no such range is 0.05 eV wide. Within that stretch it comes nearest at 3.74 eV, where ε is −0.30 + 5.9i along a, 1.2 + 7.0i along b and −1.2 + 7.0i along c."]}, "run_times": {"this_property": ["r²SCAN single point with independent-particle optics (12 atoms, 224 k-points, 120 empty bands): 71 min on 4 vCPUs (AMD EPYC)."]}}